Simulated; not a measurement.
{"formula": "Mg5Pd2", "space_group": "Ibam", "property": "optical response and colour of a metal", "method": {"name": "r²SCAN", "program": "dft", "known_error": "In our tests on 21 metals, its reflectance near 633 nm missed the measured one by 4 percentage points in the median, but by 19 to 28 in copper, TiN and AuAl₂, and in an earlier test by 38 in VN."}, "notes": ["The spectrum is that of independent particles, without local fields or spin–orbit coupling. The free electrons' damping isn't calculated, but taken as 0.1 eV. The transitions between bands are smeared by 0.1 eV, and their lifetimes, which would smooth peaks and dips, are left out.", "A reflectance is a flat surface's at normal incidence, and the colour is that of its mirror reflection in daylight. They and ε are means over polarisations. The film is free-standing and has that mean ε, and the sunlight is AM1.5G. The sphere is far smaller than the wavelength, and a value for a range is a mean over photon energy.", "The lowest plasmon is taken as the first energy at which ε₁ rises through zero with an ε₂ under 2, or under 5 if that zero is sharp. The strongest peak of energy loss can lie far higher. Over 8 eV ε₁ often grazes zero, so the plasmon can be many eV wide, and another zero could have counted. Its energy hasn't been tested against measurement."], "structure": {"cell": {"a": 6.8, "b": 13.176, "c": 5.8}, "sites": [["Mg", "4a", 0, 0, 0.25], ["Mg", "8g", 0, 0.2317, 0.25], ["Mg", "8j", 0.1539, 0.4165, 0], ["Pd", "8j", 0.2346, 0.6228, 0]], "relaxed_in": "r²SCAN", "starting_structure": "a calculated one from the Alexandria database"}, "values": {"unscreened_plasma_energy_of_free_electrons_eV": 6.29, "least_unscreened_plasma_energy_over_polarisations_eV": 5.7, "polarisation_of_plasmon_and_onset": "along a", "lowest_plasmon_eV": 10.17, "interband_onset_eV": null, "reflectance_percent": {"450 nm": 72, "550 nm": 77, "633 nm": 84, "650 nm": 85}, "permittivity_at_633_nm": {"ε1": -17, "ε2": 7.0}, "interband_ε2": {"0.5 eV": 112, "0.75 eV": 64, "1 eV": 34, "1.25 eV": 18, "1.5 eV": 11, "2 eV": 6.4, "3 eV": 5.0, "5 eV": 2.5}, "plasmonic_quality_−ε1/ε2_at_633_nm": 2.4, "colour_CIELAB": {"L*": 91, "a*": 0, "b*": 5, "C*": 5}, "sunlight_absorbed_by_an_opaque_piece_percent": 17, "daylight_through_a_10_nm_film_percent": 38, "width_of_hyperbolic_range_eV": 0.0, "absorption_of_a_small_sphere_in_water_um2_per_um3": {"400 to 700 nm": 24, "700 to 1350 nm": 1.6}, "mean_interband_ε2_from_800_to_2500_nm": 42}, "ground_state": {"method": "r²SCAN", "program": "dft", "energy_above_hull_meV_per_atom": 30, "magnetic_order": "none"}, "notes_on_the_results": {"notes": ["The free electrons' plasma energy is 6.29 eV (7.0 along a, 5.7 along b and 6.0 along c). The plasmon is given for light polarised along a, where the crystal conducts best. With the transitions between bands, the lowest plasmon lies at 10.17 eV, where that polarisation's ε₁ rises through zero and ε₂, with the free electrons' part, is 1.1.", "Up to 8 eV, the mean ε₂ of the transitions between bands has a local peak of 5.6 at 3.3 eV. For light polarised along a, the ε₂ of the transitions between bands is already over 1 at 0.3 eV, the lowest energy that is looked at, so no onset is given. A clear window, in which it stays under 1 just above the plasmon, is looked for only where the plasmon lies under 5 eV.", "At 633 nm, depending on the polarisation, it reflects 83% along a, 82% along b and 86% along c, a contrast of 4 points.", "The absorption of a small sphere of it in water has no strong, clear peak between 0.5 and 5 eV, but rises to 199 μm² per μm³ by 5 eV. The sphere's plasmon needs ε₁ near −3.5 and a small ε₂.", "The remaining notes are on the crystal's structure and ground state.", "The crystal lies 30 meV per atom above another structure of this formula, a measured one (COD 1535344) in space group P6_3/mmc."]}, "run_times": {"this_property": ["r²SCAN single point with independent-particle optics (14 atoms, 240 k-points, 120-point k-mesh for the optics, 185 bands, k·p interpolation between the k-points): 3.9 min on 4 vCPUs (Intel Xeon)."]}}